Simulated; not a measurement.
{"formula": "Cs2Sc2US6", "space_group": "C2/m", "property": "electric field gradients and quadrupole couplings", "method": {"name": "r²SCAN+rVV10", "program": "dft", "known_error": "In our tests on 74 crystals, none a known magnet or with a U, 83 quadrupole couplings lay typically 10% from the measured ones, but small ones can be far off, and in four salts with nearly degenerate d orbitals Fe's Mössbauer splittings were mostly 1.6 to 3 times too large."}, "notes": ["The gradients are for atoms at rest. Vzz is the tensor's principal value of largest size. A coupling is the size of eQVzz/h, for the isotope's tabulated quadrupole moment Q (Stone, IAEA, INDC(NDS)-0833, 2021). A site's number counts its element's sites in the structure's order.", "Spin–orbit coupling is left out, which can move the gradients at and beside U. In our tests it moved some heavy elements' by next to nothing, and Bi's in Bi₂Se₃ by over half.", "The remaining notes are on the crystal's structure and ground state.", "A partly filled 5f shell has several states in r²SCAN, and a calculation can end in one that is up to 0.1 eV per atom above the lowest, with another gap and another ranking of the magnetic orders.", "The ground state's moments on uranium are the spins alone, without the orbital moments that spin–orbit coupling brings. The real moments on uranium, and their order, may be quite different, or they may vanish.", "r²SCAN puts the filled 5f levels of uranium too high and the empty ones too low, so the real gap may be much wider than r²SCAN's.", "r²SCAN+rVV10 can choose the wrong magnetic order, or give one to a crystal that really has none."], "caution": "The crystal's structure or ground state is in some doubt; see the notes after the results.", "structure": {"cell": {"a": 6.666, "b": 11.654, "c": 8.438, "beta": 105.36}, "sites": [["Cs", "4g", 0, 0.1659, 0], ["Sc", "4h", 0, 0.3328, 0.5], ["U", "2c", 0, 0, 0.5], ["S", "4i", 0.2866, 0, 0.3257], ["S", "8j", 0.2295, 0.1723, 0.6737]], "relaxed_in": "r²SCAN+rVV10", "starting_structure": "a calculated one from the Alexandria database"}, "values": {"sites": {"Cs": {"Vzz_1e21_V_per_m2": -15.1, "asymmetry": 0.01, "isotope": "133Cs", "quadrupole_coupling_size_MHz": 1.25, "highest_NQR_line_MHz": 0.269}, "Sc": {"Vzz_1e21_V_per_m2": 0.58, "asymmetry": 0.05, "Vzz_axis": "at 57° to its shortest bond (to S)", "isotope": "45Sc", "quadrupole_coupling_size_MHz": 3.1, "highest_NQR_line_MHz": 0.664}, "U": {"Vzz_1e21_V_per_m2": null}, "S1": {"Vzz_1e21_V_per_m2": -1.57, "asymmetry": 0.64, "isotope": "33S", "quadrupole_coupling_size_MHz": 2.63, "highest_NQR_line_MHz": 1.4}, "S2": {"Vzz_1e21_V_per_m2": -1.5, "asymmetry": 0.6, "isotope": "33S", "quadrupole_coupling_size_MHz": 2.51, "highest_NQR_line_MHz": 1.33}}}, "ground_state": {"method": "r²SCAN+rVV10", "program": "dft", "energy_above_hull_meV_per_atom": 0, "magnetic_order": "ferromagnetic", "kind_of_order_is_decided_in_this_method": false}, "notes_on_the_results": {"notes": ["In 10²¹ V/m², Vzz comes out as +13.7 (asymmetry 0.21) at U. That isn't given as a value, since the f shell may be partly filled, and this calculation can't be relied on for which of its orbitals are filled.", "The gradients are those of the magnetic state, whose order, uneven filling of the orbitals or slight distortion can give a site a gradient or an asymmetry that the structure's symmetry forbids. Where it makes a site's atoms differ, the largest is given. Vzz runs from −1.50 to −1.39 at S2. An NQR line leaves out the hyperfine field of that order, which would split it.", "The remaining notes are on the crystal's structure and ground state.", "The magnetic order is undecided, since the lowest states are too close to rank with confidence.", "A distortion to a lower symmetry strains the crystal by up to 0.4% and shifts atoms by up to 0.01 Å, which is averaged out in the structure that is given."]}, "run_times": {"this_property": ["r²SCAN+rVV10 single point with electric field gradients (22 atoms, 72 k-points, spin-polarised): 5.9 min on 16 vCPUs (Intel Xeon)."]}}